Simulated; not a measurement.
{"formula": "Sm2NiMnO6", "space_group": "P2_1/c", "property": "magnetic ordering temperature, exchange couplings and magnons", "method": {"name": "r²SCAN+U (U = 2.4 eV on Ni and 1.7 eV on Mn) fit to collinear orders' energies, with a classical Monte Carlo", "program": "Our DFT code and UppASD 6.0.2", "known_error": "On oxides and fluorides with a U it was mostly too low, and came within a quarter of the measured ordering temperature for 7 of 9 in our first test but only 1 of 11 in a second, where it gave 0.1 to 2 times the measured one, and it was far too high for a ferromagnetic iodide."}, "notes": ["The couplings are from the energies of collinear orders, with the relaxed crystal held. 26 runs were made, in cells of up to 40 atoms. The k-meshes have 24 to 36 points.", "The magnons are from linear spin-wave theory without anisotropy.", "The Curie–Weiss temperature is much rougher than an ordering temperature, and can have the wrong sign where couplings compete.", "A coupling's neighbours are the number of such pairs that an atom of its first site has, on average.", "With a U the couplings and magnons may still be too strong. Classical spins order too low, which can hide that in the temperature.", "The remaining notes are on the crystal's structure and ground state.", "Sm is calculated as trivalent, with its 4f electrons held in the core, so their moment and levels are left out. Its PAW file is pslibrary's, regenerated with an added f projector that was set by agreement with VASP.", "Sm's empty 4f level may really lie below the conduction band, and narrow the gap.", "In our tests on oxides, the gap in r²SCAN with a U missed measured ones by 0.5 eV on average, and was about as often too wide as too narrow.", "r²SCAN+U can choose the wrong magnetic order, or give one to a crystal that really has none."], "structure": {"cell": {"a": 5.33, "b": 5.533, "c": 9.277, "beta": 124.92}, "sites": [["Sm", "4e", 0.2351, 0.0594, 0.7494], ["Ni", "2a", 0, 0, 0], ["Mn", "2d", 0.5, 0, 0.5], ["O", "4e", 0.1666, 0.1953, 0.4547], ["O", "4e", 0.259, 0.7141, 0.4519], ["O", "4e", 0.3474, 0.0236, 0.2584]], "relaxed_in": "r²SCAN+U (U = 2.4 eV on Ni and 1.7 eV on Mn)", "starting_structure": "a calculated one from the Materials Project"}, "values": {"curie_temperature_without_4f_moments_K": 169, "mean_field_temperature_without_4f_moments_K": 246, "curie_weiss_temperature_without_4f_moments_K": 231, "model_keeps_the_order": true, "magnon_bandwidth_meV": 111, "spin_wave_stiffness_meV_Å2": 102, "exchange_stiffness_pJ_per_m": 1.8, "mean_spins_with_what_they_induce_μB": {"Ni": 2.0, "Mn": 3.0}, "chief_couplings": [{"pair": "Ni–Mn", "distance_Å": 3.8, "neighbours": 2, "J_meV": 11.2}, {"pair": "Ni–Mn", "distance_Å": 3.84, "neighbours": 4, "J_meV": 11.1}, {"pair": "Ni–Ni", "distance_Å": 5.53, "neighbours": 2, "J_meV": 0.35}, {"pair": "Ni–Ni", "distance_Å": 7.61, "neighbours": 2, "J_meV": -1.1}, {"pair": "Ni–Ni", "distance_Å": 7.68, "neighbours": 2, "J_meV": -2.7}]}, "ground_state": {"method": "r²SCAN+U", "program": "our DFT code", "energy_above_hull_meV_per_atom": 0, "magnetic_order_without_4f_moments": "ferromagnetic"}, "notes_on_the_results": {"notes": ["They are fitted to E = −Σ J e·e over pairs of unit vectors, so a positive J favours parallel spins. There are 16 couplings, out to 7.7 Å, which take in those of longer bonds. Of the couplings, 10 are too small to tell from none, and taken as none. The fit has no separate term for 2 bonds within that reach. The fit misses the energies by 0.23 meV per spin, where those energies span 67 meV per spin. The 4f spins of Sm are left out, since those electrons are held in the core. So these results are for the other spins alone. In the real crystal the 4f spins couple to those, which can change the order, its temperature and its magnons, most where the other spins' own couplings are weak.", "All of one atom's couplings add up to: Ni +60.0, Mn +66.9 meV.", "In the model this order is stable against every small turn, so no spiral, canting or other order lies lower.", "With the same couplings, quantum spins that all had one S would have mean-field and Curie–Weiss temperatures (S + 1)/S times as large as these classical ones. But the model's moments differ in size, and if the real spins do too, no such factor holds."]}, "run_times": {"this_property": ["Our DFT code, r²SCAN+U single point, 24 runs (spin-polarised): from 8 s (20 atoms, 36 k-points) to 43 s (40 atoms, 3×3×3 k-mesh) on 16 vCPUs (AMD EPYC), summing to 9.8 min.", "Our DFT code, r²SCAN+U single point, 2 runs (20 atoms, 36 k-points, spin-polarised): 20 to 23 s each on 4 vCPUs (AMD EPYC).", "UppASD, classical Heisenberg Monte Carlo temperature scan with the model's ground state and spin waves (4 spins and 18 couplings per cell, supercells of some thousands of spins): 16 s on 16 vCPUs (AMD EPYC).", "Together these used 2.7 vCPU-hours."]}}